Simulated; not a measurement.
{"material": "amorphous Si₅₆Ca₄₄ oxynitride with 31% N", "nominal_atomic_percent": {"Ca": 18.72, "N": 17.81, "O": 39.65, "Si": 23.82}, "how_its_cells_were_made": "The learned potential PET-MAD-S 1.6 cooled 6 melts of about 101 atoms (starting temperature 3700 to 4200 K) at 82 to 92 K/ps, with its pressure corrected to DFT's, to 45% of their starting temperature, and then to 300 K in a few ps. VASP, in r²SCAN+rVV10 without spin, then relaxed each glass's atoms and volume at 0 K. Springs kept the hot anions from pairing. So fast a quench leaves more disorder than a real glass has, and the composition may really crystallise or unmix.", "cell": "Number 3 of 6. One cell's values scatter about the glass's.", "atoms_in_the_cell": {"Ca": 19, "N": 18, "O": 40, "Si": 24}, "structure": {"method": "A learned potential's quench, last relaxed in r²SCAN+rVV10 by our DFT code.", "cubic_cell_side_angstrom": 11.018, "positions_angstrom": {"Ca": [[5.09, 0.96, 1.93], [3.34, 8.25, 3.13], [2.63, 0.46, 3.99], [0.03, 7.56, 5.27], [8.85, 7.62, 9.57], [4.73, 5.61, 2.62], [7.01, 1.9, 6.88], [3.18, 2.15, 9.82], [10.87, 5.2, 8.95], [3.42, 6.18, 10.53], [5.51, 4.96, 7.3], [0.51, 6.45, 2.02], [10.22, 0.15, 4.9], [2.5, 3.59, 2.08], [9.15, 2.78, 10.55], [2.99, 8.23, 6.88], [7.66, 5.96, 1.17], [10.23, 3.53, 4.33], [9.85, 10.63, 10.75]], "N": [[5.7, 3.37, 5.41], [0.51, 5.38, 4.24], [0.22, 2.09, 6.09], [6.15, 5.91, 4.38], [7.77, 7.58, 5.93], [9.86, 8.97, 1.47], [0.51, 0.01, 2.84], [6.13, 3.9, 1.77], [4.48, 9.42, 8.1], [2.34, 8.21, 9.35], [9.49, 9.66, 6.62], [6.52, 10.18, 6.32], [2.15, 1.33, 0.94], [6.07, 4.97, 10.27], [8.41, 10.2, 3.56], [8.24, 7.36, 3.13], [3.15, 2.04, 5.63], [1.21, 9.54, 0.53]], "O": [[8.82, 5.27, 10.09], [7.93, 3.81, 3.8], [6.15, 0.4, 8.75], [3.88, 3.83, 0.28], [10.71, 9.03, 9.16], [1.01, 9.37, 6.73], [7.43, 3.47, 8.49], [4.0, 3.56, 8.15], [0.19, 7.0, 10.63], [1.96, 4.8, 9.29], [3.32, 4.49, 4.31], [2.5, 6.88, 5.18], [8.81, 3.82, 1.47], [7.36, 8.03, 0.1], [5.63, 1.96, 10.82], [5.93, 8.54, 4.25], [0.6, 2.69, 2.75], [10.49, 1.44, 0.65], [5.95, 0.2, 3.97], [3.4, 10.63, 10.32], [10.33, 2.98, 8.67], [5.39, 7.77, 1.79], [1.95, 4.37, 6.56], [9.85, 6.44, 7.31], [2.7, 6.12, 1.76], [4.05, 2.32, 3.25], [7.37, 6.13, 8.18], [4.7, 8.27, 10.47], [10.76, 0.35, 8.31], [8.27, 1.38, 5.01], [3.46, 10.26, 2.01], [6.05, 10.35, 0.33], [7.43, 1.59, 2.46], [8.06, 0.84, 10.43], [7.98, 4.83, 6.04], [3.9, 9.83, 4.99], [7.39, 9.08, 8.3], [3.66, 6.1, 7.71], [0.94, 8.39, 3.16], [1.72, 2.1, 8.05]], "Si": [[7.43, 4.86, 9.31], [6.84, 4.47, 4.82], [0.94, 8.38, 10.22], [5.49, 3.71, 0.22], [10.8, 9.82, 7.65], [1.85, 2.57, 6.43], [5.98, 9.97, 7.95], [7.58, 0.59, 3.79], [7.58, 3.24, 2.3], [2.52, 10.71, 0.73], [2.89, 4.72, 7.99], [2.01, 5.36, 4.93], [0.61, 1.38, 1.78], [3.69, 9.18, 9.53], [6.51, 0.61, 10.35], [4.16, 3.01, 4.73], [7.04, 7.33, 4.35], [5.5, 9.94, 4.94], [8.72, 8.87, 2.65], [8.33, 6.23, 6.81], [7.93, 9.14, 6.66], [0.34, 9.51, 2.09], [0.07, 1.88, 7.81], [5.91, 8.59, 0.5]]}}, "density": {"method": "The volume that VASP's r²SCAN+rVV10 gave after the learned potential's quench.", "known_error": "It was 4% from the measured density (root mean square) in 45 oxide glasses and dense films.", "g_per_cm3": 2.89}, "thermal_conductivity": {"method": "Calculated by the harmonic theory of Allen and Feldman, in r²SCAN+rVV10 without spin, by our plane-wave PAW DFT code. That relaxed the cell's atoms again at its volume, to 0.003 eV/Å, and found its force constants by perturbation theory, at 500 eV and Γ. They were interpolated to 4×4×4 wavevectors, with the long-ranged forces of the Born charges. A mode's diffusivity sums its couplings to the others by the heat flux, and we gave that sum's delta function a Gaussian's standard deviation of 1.3 meV, which is four spacings of the lower half of the modes. The modes have Bose–Einstein statistics, and the structure is frozen at every temperature. Anharmonicity, the long free paths of sound waves, any electrons' heat and a film's interfaces are left out.", "known_error": "It usually reads low, and it failed its check on films. For about 55 bulk oxide glasses at room temperature, it gave a median 0.8 of the measured value, and 0.65 to 1.1 for eight in ten. About a quarter of those were measured as diffusivities, which we multiplied by our own heat capacities. For 19 oxide and nitride films the median was 0.8 too, but that range was 0.5 to 1.6, and it predicted the changes between one laboratory's films no better than assuming none. In–Zn and In–Ga–Zn oxides read 0.45 to 0.75, and no oxide of Hf or Zr could be checked. Other temperatures are nearly unchecked, and the cold values can be much lower still, as Si₃N₄'s was at 100 K.", "at_300_k_w_per_m_k": 0.935, "along_x_y_and_z_at_300_k_w_per_m_k": [0.902, 0.972, 0.931], "by_temperature_w_per_m_k": {"100 K": 0.498, "150 K": 0.681, "200 K": 0.799, "250 K": 0.879, "300 K": 0.935, "400 K": 1.01, "500 K": 1.05, "600 K": 1.08}}, "dielectric_response": {"method": "Perturbation theory in r²SCAN+rVV10 by our DFT code, on a shifted 2×2×2 mesh, with the ions' part from the harmonic modes at Γ. One soft mode can dominate that part in a cell.", "known_error": "These weren't themselves checked against measurements. In 356 oxide cells both constants were a median 2% above those of a method in VASP, whose static constant erred by about 25% against measured oxides. That one was 1.6 to 1.8 times too high for five of nine films with much La or Zr, and only 0.4 to 0.6 of the four highest measured constants, those of Nb₂O₅, SrTa₂O₆, LaLuO₃ and a bismuth borate.", "electronic_dielectric_constant": 3.15, "static_dielectric_constant": 9.77, "mean_born_charges_e": {"Ca": 2.38, "N": -2.22, "O": -1.93, "Si": 3.01}}, "run_times": ["r²SCAN+rVV10 relaxation, perturbation theory with a field and Allen–Feldman sums in our DFT code (101 atoms): 419 s on 16 vCPUs (AMD EPYC)."]}